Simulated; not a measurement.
{"formula": "Cu3Sn", "space_group": "Pmmn", "property": "Mössbauer parameters", "of": {"nucleus": "119Sn"}, "method": {"name": "r²SCAN", "program": "dft", "known_error": "In our tests its isomer shifts missed 27 measured ones by 0.12 mm/s on average, and its splittings were typically a quarter off, and too large for tin(II)."}, "notes": ["The parameters are for atoms at rest. The splitting has the sign of eQVzz, for the excited nucleus's tabulated quadrupole moment Q of −132 mb (Stone, IAEA, INDC(NDS)-0833, 2021).", "The isomer shift is against CaSnO₃ or SnO₂, from the density at the nucleus by a straight line that is fitted to measured shifts. How well it ranks similar crystals hasn't been tested.", "Spin–orbit coupling is left out, which can move the gradients at and beside Sn. In our tests it moved some heavy elements' by next to nothing, and Bi's in Bi₂Se₃ by over half.", "The remaining notes are on the crystal's structure and ground state.", "r²SCAN puts grey tin, the reference for Sn, about 0.1 eV per atom too far below white tin, the metal (against the real difference in Mehl et al., arXiv:2010.07168). So a metal's formation energy can be about 0.1 eV too high for each Sn atom, as our fit to measured intermetallics also finds, with a wide scatter. That changes its energy above the hull only where elemental Sn is a competing phase."], "caution": "The crystal's structure or ground state is in some doubt; see the notes after the results.", "values": {"sites": {"Sn": {"isomer_shift_mm_per_s": 1.6, "quadrupole_splitting_mm_per_s": 0.14, "Vzz_1e21_V_per_m2": -1.64, "asymmetry": 0.3, "Vzz_axis": "along a"}}}, "structure": {"origin_choice": 2, "cell": {"a": 4.264, "b": 5.482, "c": 4.8}, "sites": [["Cu", "2a", 0.25, 0.25, 0.2022], ["Cu", "4e", 0.25, 0.5035, 0.6549], ["Sn", "2b", 0.25, 0.75, 0.1573]], "relaxed_in": "r²SCAN", "starting_structure": "a calculated one from the Materials Project"}, "ground_state": {"method": "r²SCAN", "program": "dft", "energy_above_hull_meV_per_atom": 32, "magnetic_order": "none"}, "notes_on_the_results": {"notes": ["At Sn, a coarser mesh of k-points changes the quadrupole splitting by 0.01 mm/s.", "By Löwdin's projections, Sn's valence shell holds 1.54 s and 3.43 p electrons, of which the p orbital along the axis of Vzz holds 1.16 electrons, and the two across it 1.13 each on average. These counts move charge from anions to cations, so they compare only between sites with like neighbours, and to about 0.03 electron. So small an imbalance says little about the gradient. In a few test crystals an s electron was worth about +3.6 mm/s of shift, and a p electron −0.4.", "The remaining notes are on the crystal's structure and ground state.", "Another structure of this formula, one from the Materials Project in space group P6_3/mmc, lies 5 meV per atom below the crystal."]}, "run_times": {"this_property": ["r²SCAN single point with electric field gradients, 2 runs (8 atoms): 18 s (1,716 k-points) and 37 s (3,630 k-points) on 16 vCPUs.", "r²SCAN single point (8 atoms, 784 k-points): 37 s on 4 vCPUs (Intel Xeon).", "Together these used 17 vCPU-minutes."]}}